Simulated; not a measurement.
{"formula": "SrSn4(PO4)6", "space_group": "R-3", "property": "spin–orbit splittings at the band edges", "method": {"name": "r²SCAN with spin–orbit coupling", "program": "dft", "known_error": "In our tests on 11 semiconductors with no atom heavier than tellurium, r²SCAN's split-off energies were typically 5% under the measured ones (in Carrier and Wei, arXiv:cond-mat/0403409), while its gaps are usually too narrow, and its spin splittings have had only one test against measurement (Sakano et al., arXiv:1205.3005)."}, "notes": ["The bands, and so the gap, were made self-consistent with spin–orbit coupling, with no atom moved.", "The crystal has an inversion, which with time reversal keeps every level twofold, so no band's spins are split.", "Coordinates of k are in the reciprocal axes of the conventional cell.", "The remaining notes are on the crystal's structure and ground state.", "The gap in r²SCAN is typically 20 to 30% too narrow, by our tests."], "structure": {"cell": {"a": 8.338, "c": 23.307}, "sites": [["Sr", "3a", 0, 0, 0], ["Sn", "6c", 0, 0, 0.1481], ["Sn", "6c", 0, 0, 0.3493], ["P", "18f", 0.0011, 0.2901, 0.7488], ["O", "18f", 0.009, 0.8023, 0.194], ["O", "18f", 0.0349, 0.2001, 0.0889], ["O", "18f", 0.0846, 0.2255, 0.3994], ["O", "18f", 0.0895, 0.2326, 0.7007]], "relaxed_in": "r²SCAN", "starting_structure": "a guess, made by putting other elements into another crystal's structure, and relaxing or resizing it with learned potentials"}, "values": {"r²SCAN_gap_without_the_coupling_eV": 4.62, "r²SCAN_gap_with_the_coupling_eV": 4.62, "valence_top_at": "near k = (0, 0, 0.5)", "conduction_bottom_at": "Γ", "valence_spin_splitting_meV": 0, "valence_spin_splitting_coefficient_α_eV_Å": 0, "conduction_spin_splitting_meV": 0, "conduction_spin_splitting_coefficient_α_eV_Å": 0}, "ground_state": {"method": "r²SCAN", "program": "dft", "energy_above_hull_meV_per_atom": 0, "magnetic_order": "none"}, "notes_on_the_results": {"notes": ["Without the coupling, neither edge is a threefold level that lies clear of the other bands, so no split-off energy is given."]}, "run_times": {"this_property": ["r²SCAN+SOC single point with band energies (35 atoms, 25 k-points, with a search for the band edges over many further k-points): 32 s on 16 vCPUs (AMD EPYC)."]}}